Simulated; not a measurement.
{"formula": "Ag2MgSiSe3S", "space_group": "Cm", "property": "infrared spectrum", "method": {"name": "r²SCAN, from the harmonic vibrations at Γ and the Born charges", "program": "dft", "known_error": "In our tests of r²SCAN on 200 measured infrared and Raman lines of 41 crystals, half of the frequencies were within 1.6% and nine in ten within 7%, soft ones worst, but no intensity was compared with a measurement."}, "notes": ["By symmetry, the optical modes are 12A′ + 9A″, seen in both Raman and infrared spectra.", "Only a few kinds of bond are examined in naming a mode's motion, so it may also stretch others.", "The lines are at their harmonic, transverse frequencies. Stability away from Γ wasn't calculated. Intensities are areas, averaged over directions and for a mole of the formula as it's written. A relative one has the largest as 100. Brackets give the direction of the field that is absorbed. Only the main shares of the kinetic energy are given.", "The remaining notes are on the crystal's structure and ground state.", "r²SCAN puts Cu's and Ag's filled d levels too high, so such a compound's gap is typically 0.6 to 1.1 eV too narrow, and can close."], "caution": "Some of these results are doubtful; see the notes after them.", "structure": {"cell": {"a": 7.998, "b": 8.095, "c": 7.183, "beta": 123.52}, "sites": [["Ag", "4b", 0, 0.2327, 0], ["Mg", "2a", 0.4898, 0, 0.482], ["Si", "2a", 1.0006, 0, 0.4858], ["Se", "2a", 0.6573, 0, 0.2548], ["Se", "4b", 0.1082, 0.2273, 0.7121], ["S", "2a", 0.1167, 0, 0.2787]], "relaxed_in": "r²SCAN", "starting_structure": "a calculated one from the Open Quantum Materials Database"}, "values": {"infrared_active_lines": 21, "strongest_line_cm-1": 469, "its_intensity_km_per_mol": 560, "total_intensity_km_per_mol": 2208, "highest_polar_longitudinal_frequency_cm-1": 496, "lines": [{"frequency_cm-1": 40, "symmetry": "A″ (∥ b)", "relative_intensity": 0, "raman_active": true, "kinetic_energy": "Ag 52%, Se 38%"}, {"frequency_cm-1": 44, "symmetry": "A′ (⊥ b)", "relative_intensity": 0, "raman_active": true, "kinetic_energy": "Ag 42%, Se 31%"}, {"frequency_cm-1": 47, "symmetry": "A″ (∥ b)", "relative_intensity": 0, "raman_active": true, "kinetic_energy": "Ag 82%, Se 15%"}, {"frequency_cm-1": 60, "symmetry": "A′ (⊥ b)", "relative_intensity": 0, "raman_active": true, "kinetic_energy": "Ag 82%"}, {"frequency_cm-1": 62, "symmetry": "A″ (∥ b)", "relative_intensity": 0, "raman_active": true, "kinetic_energy": "Ag 73%, Se 21%"}, {"frequency_cm-1": 119, "symmetry": "A′ (⊥ b)", "relative_intensity": 2, "raman_active": true, "kinetic_energy": "Se 44%, Ag 32%, Mg 19%"}, {"frequency_cm-1": 131, "symmetry": "A′ (⊥ b)", "relative_intensity": 8, "raman_active": true, "kinetic_energy": "Se 54%, Ag 20%"}, {"frequency_cm-1": 141, "symmetry": "A″ (∥ b)", "relative_intensity": 7, "raman_active": true, "kinetic_energy": "Se 74%, Ag 21%"}, {"frequency_cm-1": 143, "symmetry": "A′ (⊥ b)", "relative_intensity": 10, "raman_active": true, "kinetic_energy": "Se 62%, Ag 32%"}, {"frequency_cm-1": 157, "symmetry": "A″ (∥ b)", "relative_intensity": 0, "raman_active": true, "kinetic_energy": "Se 85%"}, {"frequency_cm-1": 173, "symmetry": "A′ (⊥ b)", "relative_intensity": 2, "raman_active": true, "kinetic_energy": "Se 80%"}, {"frequency_cm-1": 175, "symmetry": "A″ (∥ b)", "relative_intensity": 2, "raman_active": true, "kinetic_energy": "Se 80%"}, {"frequency_cm-1": 209, "symmetry": "A′ (⊥ b)", "relative_intensity": 4, "raman_active": true, "kinetic_energy": "Se 48%, S 28%, Mg 19%"}, {"frequency_cm-1": 241, "symmetry": "A″ (∥ b)", "relative_intensity": 12, "raman_active": true, "kinetic_energy": "S 78%"}, {"frequency_cm-1": 255, "symmetry": "A′ (⊥ b)", "relative_intensity": 32, "raman_active": true, "kinetic_energy": "Mg 72%, Se 27%"}, {"frequency_cm-1": 260, "symmetry": "A″ (∥ b)", "relative_intensity": 52, "raman_active": true, "kinetic_energy": "Mg 79%, Se 19%"}, {"frequency_cm-1": 262, "symmetry": "A′ (⊥ b)", "relative_intensity": 2, "raman_active": true, "kinetic_energy": "S 45%, Se 38%"}, {"frequency_cm-1": 307, "symmetry": "A′ (⊥ b)", "relative_intensity": 24, "raman_active": true, "kinetic_energy": "Mg 45%, S 45%"}, {"frequency_cm-1": 391, "symmetry": "A″ (∥ b)", "relative_intensity": 54, "raman_active": true, "kinetic_energy": "Si 84%", "motion": "stretches Si–Se"}, {"frequency_cm-1": 405, "symmetry": "A′ (⊥ b)", "relative_intensity": 81, "raman_active": true, "kinetic_energy": "Si 80%", "motion": "stretches Si–Se"}, {"frequency_cm-1": 469, "symmetry": "A′ (⊥ b)", "relative_intensity": 100, "raman_active": true, "kinetic_energy": "Si 62%, S 36%", "motion": "stretches Si–S"}]}, "ground_state": {"method": "r²SCAN", "program": "dft", "energy_above_hull_meV_per_atom": 53, "magnetic_order": "none"}, "notes_on_the_results": {"notes": ["The second strongest line, at 405 cm⁻¹, is 81% as strong as the strongest, so a small error could make them change places.", "The Born charges, as means over directions and each element's atoms, are 1.11 for Ag, 2.11 for Mg, 2.78 for Si, −1.73 for Se and −1.94 for S. A line's dipole needn't follow from the mean Born charges, since their principal values run from 1.47 to 2.44 for Mg, from −2.64 to −1.13 for Se and from −2.94 to −1.33 for S."]}, "run_times": {"this_property": ["r²SCAN DFPT Γ-point phonons, permittivity and Born charges with their ground state (8 atoms, 128 k-points, further k-points of its own for the field's response): 88 s on 16 vCPUs (AMD EPYC)."]}}